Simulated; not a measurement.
{"formula": "LuTaO4", "space_group": "P2/c", "property": "point defect", "of": {"defect": "interstitial Lu"}, "method": {"name": "r²SCAN supercell at one k-point, searched from several starting structures in PBEsol, corrected for its size, and set against HSE06's band edges", "program": "VASP 6.6.1, with our DFT code for the band edges and the permittivity, and pydefect 0.10.1 for the correction", "known_error": "This sort of defect wasn't checked systematically, but donors' levels deeper than 0.1 eV were 0.4 eV from measured ones on average, and anion vacancies' 0.6 eV; formation energies were 0.5 eV off for Schottky and Frenkel pairs, nearly all in halides, and a like calculation of neutral oxygen vacancies was 0.8 eV off."}, "notes": ["Charges from +3 to −1 were calculated, in a supercell of 96 atoms whose images lie 10.9 Å apart. There, at one mean-value k-point, away from Γ, VASP relaxed 14 defect structures with PBEsol, and then, with r²SCAN, the best at each charge that the defect held. A relaxation stops, often at its first step in the second functional, once it is predicted to gain under 4 meV more in the first or 8 meV in the second, and that gain is counted. One that runs out of steps may have up to 50 meV left. The size correction (after Kumagai and Oba) uses a static permittivity of 14 to 26 by axis.", "The remaining notes are on the crystal's structure and ground state.", "In a wide-gap oxide of Ti, V, Nb, Ta, Mo or W, the gap in r²SCAN is typically 0 to 15% below the measured edge of absorption, by our tests.", "With spin–orbit coupling a gap in r²SCAN is usually too narrow, so it needn't be nearer the real one than the gap without."], "caution": "Some of these results are doubtful; see the notes after them.", "structure": {"cell": {"a": 5.054, "b": 5.426, "c": 5.232, "beta": 96.04}, "sites": [["Lu", "2e", 0, 0.231, 0.25], ["Ta", "2f", 0.5, 0.6968, 0.25], ["O", "4g", 0.2476, 0.0832, 0.595], ["O", "4g", 0.2669, 0.4328, -0.001]], "relaxed_in": "r²SCAN", "starting_structure": "a calculated one from the Materials Project"}, "values": {"host_band_gap_eV": 5.75, "stable_charges": [3, 2, 1, 0, -1], "transition_levels": [{"charges": "+3/+2", "above_valence_band_eV": 4.09, "below_conduction_band_eV": 1.66}, {"charges": "+2/+1", "above_valence_band_eV": 4.27, "below_conduction_band_eV": 1.48}, {"charges": "+1/0", "above_valence_band_eV": 4.79, "below_conduction_band_eV": 0.96}, {"charges": "0/-1", "above_valence_band_eV": 5.05, "below_conduction_band_eV": 0.7}], "formation_energy_with_fermi_level_at_valence_band_top_eV": {"+3": -6.27, "+2": -2.17, "+1": 2.1, "0": 6.89, "-1": 11.94}, "formation_energy_with_fermi_level_in_mid_gap_eV": 2.37, "growth_for_these_energies": {"favours_the_defect": "most", "chemical_potentials_from_elements_at_0_K_eV": {"Lu": -2.75}, "in_equilibrium_with": ["elemental Ta", "solid Lu₂O₃ from the Materials Project"]}, "opposite_growth": {"chemical_potentials_from_elements_at_0_K_eV": {"Lu": -8.68}, "in_equilibrium_with": ["O₂ gas at 1000 K and 1 bar", "solid Ta₂O₅ (structure by analogy)"], "adds_to_formation_energy_eV": 5.93}, "unpaired_electrons": {"+3": 0, "+2": 1, "+1": 0, "0": 1, "-1": 0}, "capture_of_a_carrier": {"charge_before": 2, "captures": "hole", "zero_phonon_line_eV": 4.09, "relaxation_energy_eV": 0.71, "mean_phonon_energy_meV": 62, "huang_rhys_factor": null, "classical_barrier_to_nonradiative_capture_eV": 4.05, "emission_peak_if_radiative_eV": 3.38, "emission_width_at_300_K_eV": 0.54}}, "ground_state": {"method": "r²SCAN", "program": "our DFT code", "energy_above_hull_meV_per_atom": 0, "magnetic_order": "none"}, "notes_on_the_results": {"notes": ["Aligned by the mean electrostatic potential, HSE06's valence-band top lies 0.74 eV below r²SCAN's, and its conduction-band bottom 0.40 eV above r²SCAN's, whose gap is 4.61 eV with the supercell's settings. These values leave out spin–orbit coupling, which narrows the ground state's gap by 0.10 eV. Unless it is said below, a deep level stays put while those edges move, so its depth changes by that edge's shift.", "At a charge of +3, it has 6 O at 2.06 to 2.20 Å. At a charge of +2, with one unpaired electron and 75% of the atoms' spin on two Ta and one Lu, it has 6 O at 2.12 to 2.25 Å. At a charge of +1, it has 8 O at 2.21 to 2.52 Å. At a charge of 0, with one unpaired electron and 67% of the atoms' spin on two Ta and one Lu, it has 8 O at 2.22 to 2.61 Å. At a charge of −1, it has 8 O at 2.24 to 2.66 Å.", "From its element at 0 K, whatever else that would form, it costs 2.75 eV less.", "At a charge of +2 the defect can capture a hole from the valence-band top, which frees 4.09 eV. The atoms then move, by 4.7 amu^½ Å in mass-weighted distance, and give 0.71 eV to phonons, so the emission peaks at 3.38 eV. Of that relaxation, 0.36 eV is the correction for the cell's size, mostly for the ions' polarisation beyond it. The motion and its forces are only those within the cell. By the forces that set off that motion, the phonons' mean energy is 62 meV, and so the Huang–Rhys factor is 11. That makes the band 0.49 eV wide at half its height in the cold, and 0.54 eV at 300 K. The two states' parabolas cross 4.0 eV up, which is the classical barrier to capture without light. Any error in HSE06's gap passes into these energies. Stiff modes rule the phonons' mean energy, and far softer ones the atoms' motion, so that Huang–Rhys factor can't be trusted. The hole is taken from its band's edge, though by this method it first traps itself in this crystal, by 0.47 eV, which would lower the zero-phonon line by as much. In our tests in GaN, this method's emission peaks were 0.15 to 0.9 eV too low.", "O₂ is taken as no richer than at 1000 K and 1 bar, and all else is at 0 K. With the Fermi level less than 2.09 eV above the valence-band top its energy is below zero, so it would form until it had pushed the Fermi level back.", "The charge +2 is stable by only 0.09 eV, which is within this method's error, so it may not be stable at all. Each charge's spin was chosen in PBEsol, at a k-point that splits degenerate levels, so a higher one may be the true one. Only its likeliest places were calculated, so a lower one may have been missed. Only the nearest neighbours are listed, so longer bonds may be left out. In such a compound of Ta, HSE06's gap may be too wide as well as too narrow, and the levels' depths err with it. The edges' error also passes into the formation energies of charged states, and of those with a shallow or localised carrier."]}, "run_times": {"this_property": ["Our DFT code, r²SCAN single point (12 atoms, 72 k-points): 11 s on 4 vCPUs (Intel Xeon).", "Our DFT code, HSE06 single point with band energies (12 atoms, 40 k-points, bands at 5 k-points): 46 s on 16 vCPUs (AMD EPYC).", "Our DFT code, r²SCAN single point with band energies (12 atoms, 126 k-points, bands at 4 k-points): 14 s on 4 vCPUs (Intel Xeon Platinum 8259CL).", "Our DFT code, r²SCAN DFPT Γ-point phonons, permittivity and Born charges with their ground state (12 atoms, 72 k-points, further k-points of its own for the field's response): 4 s on one H100 GPU.", "pydefect, finite-size charge corrections, 18 runs: 2 to 4 s each on 4 vCPUs, summing to 43 s.", "Its runs, timed or not, include those on the perfect crystal, and any on an element, but not those behind its hull of competing phases."]}}